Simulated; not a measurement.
{"formula": "Sr2FeTcO6", "space_group": "I4/m", "property": "relaxed structure and formation energy", "method": {"name": "r²SCAN+U (U = 2.5 eV on Fe)", "program": "dft", "known_error": "On oxides and halides with a U in our tests, it missed measured formation enthalpies by 0.03 eV per atom and volumes by 1% on average. Its competing phases and elements may have used any of our builds. Put on one zero, their energies agreed within 0.13 meV per atom in nine of ten, but about one magnetic run in fifty ended in another state."}, "notes": ["A learned potential took the relaxation's first steps, and DFT finished it. No distortion of lower symmetry was looked for, except any that an order of spins or orbitals brings, so the crystal may be unstable against one.", "The hull is built from a list of measured and predicted phases of these elements, in the same method. Most of those were relaxed by a learned potential and then loosely by DFT, which in a few left the potential's cell as it was.", "The energies of the metals with a U, and of O₂, F₂ and Cl₂, each have a shift that is fitted to measured formation enthalpies.", "The density takes Tc's mass number as 98.", "The states at the Fermi level are averaged over about 0.1 eV.", "A label such as O1 counts that element's sites, in the structure's order.", "The formation energy is relative to fcc Sr (ferromagnetic in r²SCAN, unlike the real metal; the moments lower that metal by about 8 meV per Sr atom), Fe's fitted energy, hcp Tc and O₂'s fitted energy.", "Technetium has no stable isotope, so this crystal is radioactive.", "r²SCAN+U can choose the wrong magnetic order, or give one to a crystal that really has none."], "caution": "Some of these results are doubtful; see the notes after them.", "values": {"formation_energy_eV_per_atom": -2.456, "energy_above_hull_meV_per_atom": 0, "band_gap_eV": 0.0, "states_at_fermi_level_per_eV_per_atom": 0.3, "unenhanced_sommerfeld_coefficient_mJ_per_K2_per_mol_of_atoms": 0.72, "density_g_per_cm3": 5.82, "volume_Å3_per_atom": 12.13, "magnetic_order": "ferrimagnetic", "kind_of_order_is_decided_in_this_method": true, "net_moment_μB_per_formula_unit": 3.0, "dimensions_of_bonding": 3, "is_polar": false, "nearest_neighbours_Å": {"Tc–O": 1.94, "Fe–O": 2.0, "Sr–O": 2.62}, "neighbours": {"Sr": "12 O (4 at 2.62, 4 at 2.77 and 4 at 2.96 Å) [SrO₁₂ cuboctahedron]", "Fe": "6 O (4 at 2.00 and 2 at 2.01 Å) [FeO₆ octahedron]", "Tc": "6 O (4 at 1.94 and 2 at 1.95 Å) [TcO₆ octahedron]", "O1": "1 Tc at 1.95 Å, 1 Fe at 2.01 Å (Tc–O–Fe 180°) and 4 Sr at 2.77 Å", "O2": "1 Tc at 1.94 Å, 1 Fe at 2.00 Å (Tc–O–Fe 166°) and 4 Sr (2 at 2.62 and 2 at 2.96 Å)"}, "shortest_distances_of_other_pairs_Å": {"Sr–Fe": 3.4, "Sr–Tc": 3.4, "Sr–Sr": 3.91, "Fe–Tc": 3.91}, "lowest_mixture_of_other_formulas": [{"formula": "Sr3Fe2TcO9", "space_group": "C2/m", "share_of_atoms": 0.75, "formation_energy_eV_per_atom": -2.407, "structure_is_by_analogy": true}, {"formula": "SrTcO3", "space_group": "Imma", "share_of_atoms": 0.25, "formation_energy_eV_per_atom": -2.516, "structure_is_from": "the Materials Project"}], "energy_above_that_mixture_meV_per_atom": -21}, "structure": {"cell": {"a": 5.535, "c": 7.921}, "sites": [["Sr", "4d", 0, 0.5, 0.25], ["Fe", "2a", 0, 0, 0], ["Tc", "2b", 0, 0, 0.5], ["O", "4e", 0, 0, 0.2539], ["O", "8h", 0.2233, 0.2845, 0]], "relaxed_in": "r²SCAN+U (U = 2.5 eV on Fe)", "before_relaxation": {"source": "a guess, made by putting other elements into another crystal's structure, and relaxing or resizing it with learned potentials", "space_group": "I4/m", "cell": {"a": 5.522, "c": 7.908}, "sites": [["Sr", "4d", 0, 0.5, 0.25], ["Fe", "2a", 0, 0, 0], ["Tc", "2b", 0, 0, 0.5], ["O", "4e", 0, 0, 0.2539], ["O", "8h", 0.2277, 0.2783, 0]]}}, "notes_on_the_results": {"notes": ["Through its 12 O, Sr shares faces with 6 Sr, 4 Fe and 4 Tc, and corners with 12 Sr. Through its 6 O, Fe shares faces with 8 Sr, and corners with 6 Tc. Through its 6 O, Tc shares faces with 8 Sr, and corners with 6 Fe.", "Another structure of this formula, one from our own calculations in space group C2/m, is level with the crystal, and has nearly the same volume.", "The relaxed crystal is itself among the listed phases, one built by analogy with a form of Sr₂FeWO₆.", "The Tc ions lie on a symmetry axis and, by a rough count from the net moment, may have their d level partly filled. Uniform strains that split it led to no clearly lower state, but no run started from a Jahn–Teller distortion that alternates from ion to ion. So r²SCAN+U could have missed a gap that needs such a distortion, or an order of the orbitals or charges.", "Occupations of the d shells' natural orbitals, out of 1 for each spin, with U = 2.5 eV on Fe: Fe, majority 1.00 × 3, 0.99 × 2 and minority 0.23, 0.21, 0.15 × 2, 0.14.", "The electrons with a U may settle in several states, and this is the lowest that a search found in this cell.", "The crystal comes out as a metal with its U, which suits insulators: a U favours moments, and an order of charges or orbitals that would open a gap can be missed."]}, "run_times": {"relaxation_and_ground_state": ["The learned potential PET-OMat, first guess at the structure, which DFT may not use (10 atoms): 9 s on 4 vCPUs (AMD EPYC).", "r²SCAN+U single point, 16 runs (10 atoms): from 9 s (4×4×4 k-mesh, spin-polarised) to 26 s (144 k-points, spin-polarised, light settings) on 4 vCPUs (Intel Xeon), summing to 4.4 min.", "r²SCAN+U single point, 7 runs (spin-polarised): from 9 s to 24 s (both of those: 20 atoms, 108 k-points, light settings) on 16 vCPUs, summing to 1.9 min.", "r²SCAN+U search for the lowest filling of the orbitals, 2 runs (10 atoms, 3×3×3 k-mesh, spin-polarised, light settings): 11 to 13 s each on 4 vCPUs (Intel Xeon).", "r²SCAN+U relaxation, 2 runs (10 atoms, 300 k-points, spin-polarised): 15 s (6 steps) and 15 s (5 steps) on 16 vCPUs.", "r²SCAN+U single point with band energies, 2 runs (10 atoms, 9×9×9 k-mesh, spin-polarised): 19 s (bands at 12 k-points) and 26 s (bands at 242 k-points) on 16 vCPUs (Intel Xeon).", "Together these used 69 vCPU-minutes."]}}